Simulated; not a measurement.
{"material": "Pd(111) on CuAlO₂(01−12) (delafossite structure)", "family": "metal films on oxides and halides", "design": {"metal": "Pd(111)", "substrate": "CuAlO2(01-12)"}, "interface": "Pd(111) on CuAlO₂(01−12) (delafossite structure)", "metal_structure": "fcc", "model": "A clean film on a clean face, at 0 K. It is strained to a common cell with at least six of its atoms to a layer, and never to a smaller one or a multiple of that, even where the two lattices match, so it usually meets the face at many different sites. The work of adhesion is the work to part them, or twice the metal's surface energy if that is less. The contact angle follows from it by the Young–Dupré equation.", "method": "r²SCAN+rVV10 with PAW at 450 eV, in the DFT code. The learned potential PET-MAD searched for the face's reconstruction and the film's placing, and DFT relaxed the lowest that it found, with the ceramic's lower half held and the film's outer layers rigid. There is no dipole correction. Each material's crystal and surface energy, and an insulator's band edges, were calculated once beforehand, and aren't among this design's timed runs.", "check_against_measurements": {"summary": "The work of adhesion was compared with published wetting, mostly read at second hand (Harding 1970, Ogino 1973, Li 1992, Gladkikh 2015, and others). Nearly all is of liquid drops, whose works were divided by 0.78, the median ratio of the liquids' measured tensions to the calculated surface energies. On 46 pairs, changes were 0.73 J/m² off, against 0.84 for predicting none, but changes of substrate alone were no better than predicting none, and Fe, Co and Ni on silica came out about 1 J/m² too low. So the least change is supported only for a change of metal. A single contact angle, fitted to all pairs, does better, at 0.60. Pairs that reacted in the laboratory were left out, though some are allowed here, such as Ti on MgO. The angle was not scored, and the height and the barrier are unchecked. Three pairs that were found later, on Y₂O₃ and BaTiO₃, were missed by 0.4 to 0.6 J/m², and leave those figures nearly as they are. Only 16 of the listed crystals were compared, so the rest are unchecked, as are films of Sb, Bi and compounds.", "properties": {"work of adhesion": {"bar": "missed, with an error in a change of 0.73 J/m² where at most 0.45 was allowed, and 73% of signs right where 80% were needed", "least_change_taken_as_resolved": "0.8 J/m²"}}, "failed": {"a work of adhesion's change between two substrates": "an error in a change of 0.68 J/m², against a bar of 0.45 and 0.60 for predicting no change"}}, "known_limit": "The work to part is the strained film's, while the metal's surface energy is the unstrained one. The contact angle, the cap on the work of adhesion and any interface energy therefore mix the two, and may be biased where the strain changes the film's area by over 5%, as it does in this cell. The size of that bias wasn't calculated.", "work_of_adhesion_J_per_m2": 1.42, "work_to_part_J_per_m2": 1.42, "work_to_part_before_sides_relax_J_per_m2": 1.67, "work_to_part_by_PET_MAD_J_per_m2": 1.0, "given_back_as_sides_relax_J_per_m2": {"film": 0.03, "ceramic": 0.23}, "contact_angle_degrees": 104, "metal_surface_energy_J_per_m2": 1.89, "ceramic_surface_energy_mean_of_both_faces_J_per_m2": 1.3, "first_layer_above_highest_ceramic_atom_angstrom": 2.09, "first_layer_to_nearest_ceramic_atom": {"Pd–O": {"least_angstrom": 2.25, "mean_angstrom": 2.75, "film_atoms": 12, "film_atoms_near_the_least": 5, "near_means_within_angstrom": 0.35}, "Pd–Al": {"least_angstrom": 2.67, "mean_angstrom": 3.18, "film_atoms": 12, "film_atoms_near_the_least": 6, "near_means_within_angstrom": 0.35}, "Pd–Cu": {"least_angstrom": 2.55, "mean_angstrom": 3.02, "film_atoms": 12, "film_atoms_near_the_least": 7, "near_means_within_angstrom": 0.35}}, "in_the_top_angstrom_of_a_cell_of_the_bare_face": "2 O, 1 Cu and 1 Al", "area_angstrom2": 83.3, "film_principal_strains": [0.067, -0.0085], "angle_as_laid_between_film_shortest_in_plane_bond_and_face_shortest_repeat_degrees": 31.9, "k_mesh": [4, 2, 1], "electron_barrier_with_HSE06_edges_eV": 2.09, "ceramic_HSE06_gap_on_its_mesh_eV": 3.52, "barrier_range_over_the_middle_atoms_eV": 0.31, "barrier_definition": "The bulk's HSE06 conduction edge, lined up on the electrostatic potential at the slab's middle atoms, less the slab's r²SCAN+rVV10 Fermi level. The range is the span of those atoms' line-ups. That span is between single sites of a thin, relaxed slab, and isn't the mean's error. In 173 test designs the innermost atoms alone moved the mean by at most about 0.25 eV.", "bulk_HSE06_and_r2SCAN_edges_seconds_on_16_CPUs": 15, "crystals": ["CuAlO₂ is indexed in R-3m, with a = 2.836 Å, c = 16.919 Å, as DFT relaxed it. It started from the Materials Project's entry mp-3748, which PET-MAD relaxed first."], "structure_relaxed_by_PET_MAD": {"cell_angstrom": [[0.0, 5.872, 0.0], [-14.178, 0.0, 0.0], [0.0, 0.0, 27.803]], "elements": ["O", "O", "O", "O", "O", "Al", "Al", "Al", "Al", "Al", "Cu", "Cu", "Cu", "Cu", "Cu", "O", "O", "O", "O", "O", "O", "O", "O", "O", "O", "Al", "Al", "Al", "Al", "Al", "Cu", "Cu", "Cu", "Cu", "Cu", "O", "O", "O", "O", "O", "O", "O", "O", "O", "O", "Cu", "Cu", "Cu", "Cu", "Cu", "Al", "Al", "Al", "Al", "Al", "O", "O", "O", "O", "O", "O", "O", "O", "O", "O", "Al", "Al", "Al", "Al", "Al", "Cu", "Cu", "Cu", "Cu", "Cu", "O", "O", "O", "O", "O", "Pd", "Pd", "Pd", "Pd", "Pd", "Pd", "Pd", "Pd", "Pd", "Pd", "Pd", "Pd", "Pd", "Pd", "Pd", "Pd", "Pd", "Pd", "Pd", "Pd", "Pd", "Pd", "Pd", "Pd", "Pd", "Pd", "Pd", "Pd", "Pd", "Pd", "Pd", "Pd", "Pd", "Pd", "Pd", "Pd", "Pd", "Pd", "Pd", "Pd", "Pd", "Pd", "Pd", "Pd", "Pd", "Pd", "Pd", "Pd"], "positions_angstrom": [[-11.343, 3.139, 5.5], [-8.507, 3.139, 5.5], [-5.672, 3.139, 5.5], [-2.836, 3.139, 5.5], [-0.001, 3.139, 5.5], [-9.925, 4.103, 6.074], [-7.089, 4.103, 6.074], [-4.254, 4.103, 6.074], [-1.418, 4.103, 6.074], [-12.76, 4.103, 6.074], [-11.342, 1.36, 6.016], [-8.507, 1.36, 6.016], [-5.671, 1.36, 6.016], [-2.836, 1.36, 6.016], [-0.0, 1.36, 6.016], [-11.342, 5.404, 6.424], [-8.507, 5.404, 6.424], [-5.671, 5.404, 6.424], [-2.836, 5.404, 6.424], [-0.0, 5.404, 6.424], [-9.925, 3.844, 7.895], [-7.089, 3.844, 7.895], [-4.254, 3.844, 7.895], [-1.418, 3.844, 7.895], [-12.76, 3.844, 7.895], [-11.342, 5.018, 8.34], [-8.507, 5.018, 8.34], [-5.671, 5.018, 8.34], [-2.836, 5.018, 8.34], [-0.0, 5.018, 8.34], [-9.924, 2.053, 8.383], [-7.089, 2.053, 8.383], [-4.253, 2.053, 8.383], [-1.418, 2.053, 8.383], [-12.76, 2.053, 8.383], [-9.924, 0.271, 8.871], [-7.089, 0.271, 8.871], [-4.253, 0.271, 8.871], [-1.418, 0.271, 8.871], [-12.76, 0.271, 8.871], [-11.342, 4.55, 10.22], [-8.509, 4.544, 10.219], [-5.669, 4.543, 10.219], [-2.836, 4.548, 10.219], [0.0, 4.544, 10.22], [-11.342, 2.77, 10.71], [-8.497, 2.764, 10.721], [-5.675, 2.762, 10.722], [-2.832, 2.767, 10.711], [0.002, 2.765, 10.729], [-9.925, 5.689, 10.733], [-7.089, 5.683, 10.736], [-4.252, 5.686, 10.731], [-1.416, 5.685, 10.739], [-12.762, 5.687, 10.74], [-11.34, 0.987, 11.209], [-8.503, 0.975, 11.213], [-5.67, 0.973, 11.214], [-2.837, 0.983, 11.21], [-0.001, 0.977, 11.22], [-9.935, 5.307, 12.626], [-7.087, 5.263, 12.623], [-4.241, 5.299, 12.627], [-1.423, 5.28, 12.624], [-12.751, 5.285, 12.626], [-11.334, 0.651, 13.066], [-8.508, 0.614, 13.078], [-5.664, 0.611, 13.077], [-2.842, 0.641, 13.064], [-0.0, 0.614, 13.093], [-9.937, 3.578, 13.338], [-7.089, 3.476, 13.148], [-4.23, 3.572, 13.345], [-1.371, 3.519, 13.254], [-12.8, 3.528, 13.266], [-9.898, 1.727, 13.541], [-7.083, 1.668, 13.542], [-4.271, 1.717, 13.547], [-1.422, 1.691, 13.553], [-12.764, 1.696, 13.55], [-7.056, 3.818, 15.704], [-7.071, 6.721, 15.671], [-9.39, 5.252, 15.601], [-11.724, 3.87, 15.647], [-9.455, 8.19, 15.715], [-11.821, 6.693, 15.718], [-14.13, 5.233, 15.596], [-16.54, 3.859, 15.66], [-14.114, 8.308, 15.74], [-16.451, 6.68, 15.698], [-4.721, 5.254, 15.614], [-4.66, 8.195, 15.715], [-5.347, 3.774, 17.861], [-5.36, 6.715, 17.88], [-7.717, 5.284, 17.857], [-10.069, 3.795, 17.873], [-7.733, 8.202, 17.89], [-10.098, 6.699, 17.879], [-12.455, 5.244, 17.888], [-14.833, 3.812, 17.894], [-12.433, 8.229, 17.895], [-14.774, 6.722, 17.879], [-17.181, 5.284, 17.867], [-17.152, 8.2, 17.892], [-3.685, 3.792, 20.056], [-3.685, 6.728, 20.056], [-6.048, 5.26, 20.056], [-8.411, 3.792, 20.056], [-6.048, 8.196, 20.056], [-8.411, 6.728, 20.056], [-10.774, 5.26, 20.056], [-13.137, 3.792, 20.056], [-10.774, 8.196, 20.056], [-13.137, 6.728, 20.056], [-15.5, 5.26, 20.056], [-15.5, 8.196, 20.056], [-6.836, 3.792, 22.303], [-6.836, 6.728, 22.303], [-9.198, 5.26, 22.303], [-11.562, 3.792, 22.303], [-9.198, 8.196, 22.303], [-11.562, 6.728, 22.303], [-13.924, 5.26, 22.303], [-16.287, 3.792, 22.303], [-13.924, 8.196, 22.303], [-16.287, 6.728, 22.303], [-4.473, 5.26, 22.303], [-4.473, 8.196, 22.303]]}, "structure_relaxed_by_DFT": {"cell_angstrom": [[0.0, 5.872, 0.0], [-14.178, 0.0, 0.0], [0.0, 0.0, 27.803]], "elements": ["O", "O", "O", "O", "O", "Al", "Al", "Al", "Al", "Al", "Cu", "Cu", "Cu", "Cu", "Cu", "O", "O", "O", "O", "O", "O", "O", "O", "O", "O", "Al", "Al", "Al", "Al", "Al", "Cu", "Cu", "Cu", "Cu", "Cu", "O", "O", "O", "O", "O", "O", "O", "O", "O", "O", "Cu", "Cu", "Cu", "Cu", "Cu", "Al", "Al", "Al", "Al", "Al", "O", "O", "O", "O", "O", "O", "O", "O", "O", "O", "Al", "Al", "Al", "Al", "Al", "Cu", "Cu", "Cu", "Cu", "Cu", "O", "O", "O", "O", "O", "Pd", "Pd", "Pd", "Pd", "Pd", "Pd", "Pd", "Pd", "Pd", "Pd", "Pd", "Pd", "Pd", "Pd", "Pd", "Pd", "Pd", "Pd", "Pd", "Pd", "Pd", "Pd", "Pd", "Pd", "Pd", "Pd", "Pd", "Pd", "Pd", "Pd", "Pd", "Pd", "Pd", "Pd", "Pd", "Pd", "Pd", "Pd", "Pd", "Pd", "Pd", "Pd", "Pd", "Pd", "Pd", "Pd", "Pd", "Pd"], "positions_angstrom": [[-11.343, 3.139, 5.5], [-8.507, 3.139, 5.5], [-5.672, 3.139, 5.5], [-2.836, 3.139, 5.5], [-0.001, 3.139, 5.5], [-9.925, 4.103, 6.074], [-7.089, 4.103, 6.074], [-4.254, 4.103, 6.074], [-1.418, 4.103, 6.074], [-12.76, 4.103, 6.074], [-11.342, 1.36, 6.016], [-8.507, 1.36, 6.016], [-5.671, 1.36, 6.016], [-2.836, 1.36, 6.016], [-0.0, 1.36, 6.016], [-11.342, 5.404, 6.424], [-8.507, 5.404, 6.424], [-5.671, 5.404, 6.424], [-2.836, 5.404, 6.424], [-0.0, 5.404, 6.424], [-9.925, 3.844, 7.895], [-7.089, 3.844, 7.895], [-4.254, 3.844, 7.895], [-1.418, 3.844, 7.895], [-12.76, 3.844, 7.895], [-11.342, 5.018, 8.34], [-8.507, 5.018, 8.34], [-5.671, 5.018, 8.34], [-2.836, 5.018, 8.34], [-0.0, 5.018, 8.34], [-9.924, 2.053, 8.383], [-7.089, 2.053, 8.383], [-4.253, 2.053, 8.383], [-1.418, 2.053, 8.383], [-12.76, 2.053, 8.383], [-9.924, 0.271, 8.871], [-7.089, 0.271, 8.871], [-4.253, 0.271, 8.871], [-1.418, 0.271, 8.871], [-12.76, 0.271, 8.871], [-11.342, 4.545, 10.215], [-8.51, 4.54, 10.215], [-5.67, 4.539, 10.214], [-2.837, 4.543, 10.214], [-0.0, 4.538, 10.216], [-11.346, 2.761, 10.691], [-8.502, 2.755, 10.7], [-5.677, 2.754, 10.701], [-2.833, 2.759, 10.693], [-0.001, 2.754, 10.715], [-9.927, 5.684, 10.721], [-7.09, 5.677, 10.723], [-4.253, 5.682, 10.72], [-1.416, 5.679, 10.73], [-12.763, 5.681, 10.73], [-11.343, 0.98, 11.196], [-8.504, 0.971, 11.198], [-5.673, 0.968, 11.199], [-2.838, 0.978, 11.198], [-0.004, 0.968, 11.214], [-9.935, 5.304, 12.613], [-7.09, 5.255, 12.601], [-4.246, 5.296, 12.613], [-1.43, 5.265, 12.608], [-12.751, 5.272, 12.61], [-11.338, 0.645, 13.039], [-8.511, 0.611, 13.044], [-5.668, 0.606, 13.043], [-2.845, 0.635, 13.038], [-0.003, 0.589, 13.076], [-9.955, 3.566, 13.286], [-7.088, 3.469, 13.12], [-4.219, 3.558, 13.287], [-1.394, 3.501, 13.223], [-12.791, 3.513, 13.235], [-9.903, 1.726, 13.5], [-7.086, 1.662, 13.506], [-4.277, 1.717, 13.506], [-1.421, 1.676, 13.529], [-12.769, 1.686, 13.515], [-7.074, 3.817, 15.65], [-7.093, 6.709, 15.62], [-9.416, 5.236, 15.574], [-11.752, 3.862, 15.602], [-9.474, 8.178, 15.642], [-11.841, 6.683, 15.664], [-14.152, 5.241, 15.56], [-16.551, 3.851, 15.603], [-14.13, 8.309, 15.66], [-16.476, 6.667, 15.648], [-4.74, 5.241, 15.577], [-4.667, 8.186, 15.641], [-5.349, 3.762, 17.805], [-5.358, 6.718, 17.819], [-7.716, 5.286, 17.803], [-10.072, 3.781, 17.82], [-7.734, 8.2, 17.826], [-10.096, 6.701, 17.819], [-12.456, 5.246, 17.832], [-14.831, 3.806, 17.831], [-12.439, 8.228, 17.828], [-14.778, 6.733, 17.817], [-17.182, 5.286, 17.808], [-17.154, 8.205, 17.83], [-3.672, 3.793, 19.98], [-3.672, 6.73, 19.98], [-6.035, 5.262, 19.98], [-8.398, 3.793, 19.98], [-6.035, 8.198, 19.98], [-8.398, 6.73, 19.98], [-10.761, 5.262, 19.98], [-13.124, 3.793, 19.98], [-10.761, 8.198, 19.98], [-13.124, 6.73, 19.98], [-15.487, 5.262, 19.98], [-15.487, 8.198, 19.98], [-6.822, 3.793, 22.227], [-6.822, 6.73, 22.227], [-9.185, 5.261, 22.227], [-11.548, 3.793, 22.227], [-9.185, 8.198, 22.227], [-11.548, 6.73, 22.227], [-13.911, 5.261, 22.227], [-16.274, 3.793, 22.227], [-13.911, 8.198, 22.227], [-16.274, 6.73, 22.227], [-4.46, 5.261, 22.227], [-4.46, 8.198, 22.227]]}, "run_times": ["search of a film's placings with PET-MAD (128 atoms): 52 s on 16 vCPUs (AMD EPYC).", "r²SCAN+rVV10 relaxation of a slab, 5 runs (48 to 128 atoms): 42 to 195 s each on 16 vCPUs (AMD EPYC, Intel Xeon).", "r²SCAN+rVV10 levels of a slab (128 atoms): 119 s on 16 vCPUs (AMD EPYC)."]}